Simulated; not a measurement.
{"film": "amorphous LaAlO₃", "guest": "Rh", "method": "Plane-wave PAW DFT in our DFT code, at Γ, in fixed periodic cells with one added atom of the guest. Many starts were proposed by a learned potential, and r²SCAN found every structure here, with a cutoff of 330 eV, coarse grids and a held total spin. Energies are single points at those structures, with a free spin and the program's search for lower electronic states, in r²SCAN, r²SCAN+rVV10 and PBEsol at 570 eV, and in HSE06 and DD-PBE0 at 510 eV. (The cutoffs are smooth, and the program's warnings quote their upper ends, 10% higher.) Another method may prefer another site, spin or path than r²SCAN's. DD-PBE0 is PBE0 with 1/ε∞ of exact exchange, here 0.29. A full shell with a wide gap was tested for a magnetic state only in r²SCAN. There is no spin–orbit coupling, and no thermal or zero-point term. A cell's highest filled and lowest empty Kohn–Sham levels are given where they lie at the guest, shifted for its images, which can put them outside the gap.", "cells": "The film is modelled by 6 periodic cells, with no surface, which were chosen from 8 for a low energy and a wide gap. First the learned potential PET-MAD-S 1.6 quenched them from the melt at a median rate of about 60 K/ps, with springs to keep hot anions from pairing. r²SCAN, in an earlier build of our DFT code, then aged each by keeping whichever of over 100 local disturbances lowered it, and r²SCAN+rVV10 relaxed it to zero stress. This record uses 2 of them.", "check_against_measurements": "We found no measured energy of solution or charge level to check these against. Ten ions' bonds in silica, two silicate glasses and As₂Se₃ were a mean of 3.7% from those in X-ray absorption, and mostly too long, which missed our mark of 3%. The measured ions have compensating charges nearby, which these lack, and six are in a glass of another composition.", "known_errors": "Cells scatter by a median 0.14 eV, and in 10 trials another seed's first search moved the stablest energy by a mean of 0.15 eV (each about 6% of a typical one), and at worst by 0.65 eV. In cells four times as large, 9 energies at charge +1 moved by a mean of 0.02 eV (about 1%), 16 at +2 by 0.10 eV (2%), and 10 at higher charges by 0.25 eV (5%), and at worst by 0.53 eV. About a tenth of charged sites have a potential that is centred away from the guest, and can be further off. VASP's r²SCAN, at the same structures, differed from 21 energies of solution by a mean of 0.04 eV (1.5%). A search twice as hard found a site over 0.1 eV lower for 16 of 81 charges, and ended that much higher for 3. Real films have rarer and deeper sites, and other defects, than a few small cells do, and their density may differ.", "film_alone": {"atoms_in_a_cell": {"Al": 21, "La": 21, "O": 63}, "density_g_per_cm3": 4.99, "r²SCAN_permittivity_at_Γ_as_a_median_of_three_cells": {"static": 16.14, "optical": 3.48}, "gap_at_Γ_eV": {"r²SCAN": 4.15, "r²SCAN+rVV10": 4.06, "PBEsol": 3.61, "HSE06": 5.2, "DD-PBE0": 6.3}}, "definitions": "An energy of solution is that of moving one atom from its own crystal (fcc Rh, relaxed in each semilocal method on a dense mesh), or from the vacuum, to the lowest site found in a cell. Any electrons go to or from the middle of that method's gap. A real contact sets another Fermi level, and each eV higher adds the charge × 1 eV, so a negative energy needn't mean that the metal dissolves. A charge is the whole cell's, and needn't be the guest's oxidation state. Its images are corrected by Kumagai and Oba's scheme. Charges from −1 to +3 were tried. A learned potential relaxed over 100 starts in a cell, in its voids and its bonds, and at each charge r²SCAN relaxed the lowest few and some others. In cell 1 r²SCAN also started from low sites found there for Fe, Ru and Sn. In cell 2 r²SCAN also started from low sites found there for Ti, Mg and Au. The guest replaces no atom, so a slow reaction with the film could end lower. A charge has values only if r²SCAN leaves no loose electron, hole or spin in the film in at least half of the cells, though the film's own bonds may take up or give a pair of electrons. A level under 0 or over the gap lies in a band. Two of the film's atoms count as bonded up to 0.33 Å over their covalent radii's sum, unless both are Si, Ge, B or P and they share two or more N, O or C neighbours. A bond is listed as broken or made only if their distance also changes by over 0.5 Å, and a metal's contacts with metals, Si or Ge aren't listed.", "stablest_charge_at_mid-gap": {"r²SCAN": "+1", "r²SCAN+rVV10": "+1", "PBEsol": "+1", "HSE06": "+1", "DD-PBE0": "+1"}, "its_mean_energy_of_solution_eV": {"from_its_crystal": {"r²SCAN": 1.84, "r²SCAN+rVV10": 1.73, "PBEsol": 1.99}, "from_the_free_atom": {"r²SCAN": -3.56, "r²SCAN+rVV10": -4.06, "PBEsol": -4.68, "HSE06": -3.07, "DD-PBE0": -3.08}}, "references'_moments_μB": {"the_free_atom": 3.0}, "mean_charge_levels_over_the_valence_edge_eV": {"r²SCAN": {"+3/+2": 0.72, "+2/+1": 1.82, "+1/−1": 2.66}, "r²SCAN+rVV10": {"+3/+2": 0.71, "+2/+1": 1.84, "+1/−1": 2.64}, "PBEsol": {"+3/+2": 0.58, "+2/+1": 1.37, "+1/−1": 2.26}, "HSE06": {"+3/+2": 1.23, "+2/+1": 2.46, "+1/−1": 3.45}, "DD-PBE0": {"+3/+2": 1.79, "+2/+1": 3.12, "+1/−1": 4.12}}, "methods_agree_on": {"the_stablest_charge": true, "the_sign_from_its_crystal": true, "the_sign_from_the_free_atom": true}, "by_charge": {"−1": {"mean_from_its_crystal_eV": {"r²SCAN": 3.0, "r²SCAN+rVV10": 2.94, "PBEsol": 2.9}, "mean_from_the_free_atom_eV": {"r²SCAN": -2.41, "r²SCAN+rVV10": -2.85, "PBEsol": -3.77, "HSE06": -1.37, "DD-PBE0": -1.13}, "r²SCAN_lowest_sites": {"cell 1": {"from_its_crystal_eV": 3.34, "charge_correction_in_that_eV": 0.13, "film's_bonds_changed": {"broken": {"La–O": 1}, "made": {"La–O": 1}}, "neighbours_Å": "O 2.05, O 2.07, Al 2.50, La 2.80", "guest's_Bader_charge_e": -0.66, "cell's_moment_μB": 0, "highest_filled_level": {"over_the_film's_valence_edge_eV": 1.88, "share_on_the_guest": 0.65}, "atoms_within_3.6_Å_of_the_guest_xyz": "O -1.59 0.11 -1.28; O 1.56 -0.19 1.34; Al 0.41 0.85 2.32; Al 2.04 -1.56 0.32; La -2.00 1.95 0.21; O 1.55 -2.15 -1.27; Al -2.56 -1.31 -0.94; La 2.65 1.55 -0.02; La -0.08 1.03 -2.93; O 2.18 0.88 -2.09; O -1.27 1.46 2.56; Al 2.51 -0.87 -2.21; O -3.25 -1.10 0.72; O 1.36 2.38 2.25; O 3.44 -0.81 -0.44"}, "cell 2": {"from_its_crystal_eV": 2.66, "charge_correction_in_that_eV": 0.11, "film's_bonds_changed": {"broken": {"La–O": 2}, "made": {"La–O": 1}}, "neighbours_Å": "O 2.04, O 2.11, La 2.82, La 3.56", "guest's_Bader_charge_e": -0.6, "cell's_moment_μB": 0, "highest_filled_level": {"over_the_film's_valence_edge_eV": 2.18, "share_on_the_guest": 0.73}, "atoms_within_3.6_Å_of_the_guest_xyz": "O -1.71 -0.69 -0.86; O 1.82 0.82 0.67; Al -0.60 -1.14 -2.21; Al 2.29 -0.76 1.31; La 1.88 1.05 -1.82; La 0.46 2.92 1.07; La -2.42 1.69 -1.16; O 1.24 -1.64 2.45; O -2.90 1.10 1.03; O -0.57 1.74 2.75; O -0.11 -2.82 -1.77; Al -2.05 0.87 2.52; O -0.34 1.76 -2.86; O 2.74 -2.11 0.24; O 0.87 -0.81 -3.27; La 0.46 -3.41 0.90"}}}, "0": {"mean_from_its_crystal_eV": {"r²SCAN": 2.59, "r²SCAN+rVV10": 2.51, "PBEsol": 2.82}, "mean_from_the_free_atom_eV": {"r²SCAN": -2.82, "r²SCAN+rVV10": -3.28, "PBEsol": -3.86, "HSE06": -2.09, "DD-PBE0": -2.01}, "r²SCAN_lowest_sites": {"cell 1": {"from_its_crystal_eV": 2.88, "film's_bonds_changed": {"broken": {"La–O": 1}, "made": {"La–O": 1}}, "neighbours_Å": "O 2.24, O 2.31, O 2.37, O 2.45, Al 2.73, La 2.79", "guest's_Bader_charge_e": 0.02, "cell's_moment_μB": 1.0, "guest's_Hirshfeld_moment_μB": 0.85, "highest_filled_level": {"over_the_film's_valence_edge_eV": 2.26, "share_on_the_guest": 0.65}, "atoms_within_3.6_Å_of_the_guest_xyz": "O -1.75 1.01 0.97; O 1.69 -0.79 -1.37; O 1.51 1.29 1.29; O -1.23 -1.78 -1.14; Al -1.58 -0.38 -2.20; La 0.97 -2.62 -0.09; O 1.54 1.86 -1.82; Al 1.42 0.34 -2.65; Al -2.64 1.82 -0.29; La 3.18 0.62 -0.14; La 0.09 3.08 1.05; O -0.35 -2.60 1.93; O -0.24 0.23 -3.29; O -2.78 0.85 -1.74; Al -0.10 -1.39 3.18; Al -2.00 1.01 2.71"}, "cell 2": {"from_its_crystal_eV": 2.3, "film's_bonds_changed": {"broken": {"La–O": 1}, "made": {"La–O": 1}}, "neighbours_Å": "O 1.98, O 2.04, Al 3.09", "guest's_Bader_charge_e": -0.09, "cell's_moment_μB": 1.0, "guest's_Hirshfeld_moment_μB": 0.84, "highest_filled_level": {"over_the_film's_valence_edge_eV": 1.63, "share_on_the_guest": 0.71}, "lowest_empty_level": {"over_the_film's_valence_edge_eV": 2.81, "share_on_the_guest": 0.73}, "atoms_within_3.6_Å_of_the_guest_xyz": "O -1.50 -0.63 -1.13; O 1.86 0.73 0.40; Al 2.42 -0.83 1.06; Al -0.57 -1.25 -2.52; O -0.48 1.71 2.46; O 1.33 -1.67 2.18; Al -1.96 0.83 2.24; La 2.06 1.03 -2.08; O -2.82 1.05 0.75; La 0.53 2.97 0.82; La -2.36 1.71 -1.44; O -0.24 1.71 -3.04; O -0.04 -2.88 -2.03; O 2.79 -2.15 -0.05; La -3.10 -1.73 0.41; O 0.93 -0.81 -3.38; La 0.56 -3.49 0.65"}}}, "+1": {"mean_from_its_crystal_eV": {"r²SCAN": 1.84, "r²SCAN+rVV10": 1.73, "PBEsol": 1.99}, "mean_from_the_free_atom_eV": {"r²SCAN": -3.56, "r²SCAN+rVV10": -4.06, "PBEsol": -4.68, "HSE06": -3.07, "DD-PBE0": -3.08}, "r²SCAN_lowest_sites": {"cell 1": {"from_its_crystal_eV": 2.03, "charge_correction_in_that_eV": 0.08, "film's_bonds_changed": {"broken": {"La–O": 1}, "made": {"La–O": 1}}, "neighbours_Å": "O 2.11, O 2.13, O 2.13, O 2.14, La 2.87", "guest's_Bader_charge_e": 0.45, "cell's_moment_μB": 0, "highest_filled_level": {"over_the_film's_valence_edge_eV": 1.25, "share_on_the_guest": 0.78}, "lowest_empty_level": {"over_the_film's_valence_edge_eV": 3.55, "share_on_the_guest": 0.6}, "atoms_within_3.6_Å_of_the_guest_xyz": "O 1.57 -0.69 -1.24; O -1.14 -1.48 -1.02; O 1.36 1.16 1.16; O -1.71 0.92 0.89; Al -1.59 -0.31 -2.26; La 1.05 -2.66 -0.08; Al 1.41 0.39 -2.61; O 1.54 1.92 -1.81; Al -2.60 1.82 -0.33; O -0.30 -2.59 1.89; La 0.15 3.15 1.00; O -0.22 0.28 -3.31; La 3.26 0.68 -0.17; O -2.77 0.93 -1.82; Al -0.08 -1.40 3.15; Al -1.97 0.99 2.66"}, "cell 2": {"from_its_crystal_eV": 1.65, "charge_correction_in_that_eV": 0.08, "film's_bonds_changed": {"broken": {"La–O": 3}, "made": {"La–O": 4}}, "neighbours_Å": "O 1.97, O 2.07, O 2.10, O 2.15, La 2.73", "guest's_Bader_charge_e": 0.45, "cell's_moment_μB": 0, "highest_filled_level": {"over_the_film's_valence_edge_eV": 1.41, "share_on_the_guest": 0.67}, "atoms_within_3.6_Å_of_the_guest_xyz": "O -0.09 -0.66 -1.86; O 2.05 0.18 -0.16; O -2.09 -0.06 0.12; O -0.14 1.00 1.90; Al -1.69 0.18 1.83; La 0.80 2.60 0.31; Al 2.61 -1.33 0.57; La -1.95 1.09 -2.03; O 1.52 -2.17 1.69; La 2.23 0.50 -2.55; O -0.90 3.10 -1.17"}}}, "+2": {"mean_from_its_crystal_eV": {"r²SCAN": 2.1, "r²SCAN+rVV10": 1.92, "PBEsol": 2.43}, "mean_from_the_free_atom_eV": {"r²SCAN": -3.31, "r²SCAN+rVV10": -3.86, "PBEsol": -4.24, "HSE06": -2.94, "DD-PBE0": -3.05}, "r²SCAN_lowest_sites": {"cell 1": {"from_its_crystal_eV": 1.99, "charge_correction_in_that_eV": 0.21, "film's_bonds_changed": {"broken": {"Al–O": 1, "La–O": 9}, "made": {"La–O": 13}}, "neighbours_Å": "O 2.06, O 2.07, O 2.11, O 2.20, O 2.31", "guest's_Bader_charge_e": 0.97, "cell's_moment_μB": 1.0, "guest's_Hirshfeld_moment_μB": 0.79, "highest_filled_level": {"over_the_film's_valence_edge_eV": 0.73, "share_on_the_guest": 0.68}, "lowest_empty_level": {"over_the_film's_valence_edge_eV": 2.3, "share_on_the_guest": 0.69}, "atoms_within_3.6_Å_of_the_guest_xyz": "O 0.60 -0.79 1.80; O 0.07 -1.74 -1.12; O -0.30 1.76 1.13; O -0.30 0.94 -1.97; O -2.30 -0.19 -0.12; La -1.68 2.56 -0.54; La -1.52 -1.52 2.48; La -1.96 -0.74 -2.54; Al 2.22 -1.40 2.03; Al 1.11 1.80 -2.59; Al -0.83 -3.21 -0.73; La 1.85 2.32 1.65; O 1.66 2.76 -1.20"}, "cell 2": {"from_its_crystal_eV": 2.2, "charge_correction_in_that_eV": 0.36, "film's_bonds_changed": {"broken": {"Al–O": 2, "La–O": 9}, "made": {"Al–O": 3, "La–O": 12}}, "neighbours_Å": "O 1.95, O 2.02, O 2.04, O 2.05", "guest's_Bader_charge_e": 0.86, "cell's_moment_μB": 1.0, "guest's_Hirshfeld_moment_μB": 0.77, "highest_filled_level": {"over_the_film's_valence_edge_eV": 0.77, "share_on_the_guest": 0.63}, "lowest_empty_level": {"over_the_film's_valence_edge_eV": 1.69, "share_on_the_guest": 0.69}, "atoms_within_3.6_Å_of_the_guest_xyz": "O -0.79 1.45 1.04; O 0.80 -1.48 -1.10; O -1.01 -1.39 1.10; O 1.00 1.26 -1.28; Al 1.79 -0.23 -1.85; Al 0.21 -2.29 1.98; La -1.44 -2.58 -1.10; O -3.21 -0.29 -0.68; La -2.18 0.08 2.65; La -2.30 2.72 -0.17"}}}, "+3": {"mean_from_its_crystal_eV": {"r²SCAN": 3.46, "r²SCAN+rVV10": 3.24, "PBEsol": 3.66}, "mean_from_the_free_atom_eV": {"r²SCAN": -1.95, "r²SCAN+rVV10": -2.55, "PBEsol": -3.02, "HSE06": -1.57, "DD-PBE0": -1.7}, "r²SCAN_lowest_sites": {"cell 1": {"from_its_crystal_eV": 3.33, "charge_correction_in_that_eV": 0.66, "film's_bonds_changed": {"broken": {"Al–O": 1, "La–O": 10}, "made": {"La–O": 13}}, "neighbours_Å": "O 1.97, O 1.99, O 2.02, O 2.11, O 2.29", "guest's_Bader_charge_e": 1.32, "cell's_moment_μB": 2.0, "guest's_Hirshfeld_moment_μB": 1.41, "highest_filled_level": {"over_the_film's_valence_edge_eV": -0.17, "share_on_the_guest": 0.55}, "lowest_empty_level": {"over_the_film's_valence_edge_eV": 0.69, "share_on_the_guest": 0.64}, "atoms_within_3.6_Å_of_the_guest_xyz": "O 0.55 -0.80 1.71; O 0.09 -1.68 -1.06; O -0.28 1.74 0.99; O -0.28 0.97 -1.85; O -2.28 -0.14 -0.15; La -1.78 2.66 -0.56; Al 2.21 -1.34 2.01; La -2.00 -0.66 -2.58; Al 1.10 1.85 -2.56; Al -0.86 -3.16 -0.73; La -1.58 -1.53 2.55; La 1.88 2.44 1.60; O 1.67 2.82 -1.19"}, "cell 2": {"from_its_crystal_eV": 3.58, "charge_correction_in_that_eV": 0.85, "film's_bonds_changed": {"broken": {"Al–O": 2, "La–O": 9}, "made": {"Al–O": 3, "La–O": 12}}, "neighbours_Å": "O 1.84, O 1.95, O 1.97, O 2.01", "guest's_Bader_charge_e": 1.21, "cell's_moment_μB": 2.0, "guest's_Hirshfeld_moment_μB": 1.29, "highest_filled_level": {"over_the_film's_valence_edge_eV": -0.27, "share_on_the_guest": 0.62}, "lowest_empty_level": {"over_the_film's_valence_edge_eV": 0.66, "share_on_the_guest": 0.6}, "atoms_within_3.6_Å_of_the_guest_xyz": "O -0.74 1.37 0.98; O 0.77 -1.44 -1.07; O -0.95 -1.39 1.03; O 1.02 1.18 -1.27; Al 1.82 -0.27 -1.91; Al 0.22 -2.34 1.95; La -1.49 -2.68 -1.16; O -3.20 -0.34 -0.71; La -2.22 0.00 2.68; La -2.33 2.72 -0.20"}}}}, "run_times": ["the guest's starting places, by geometry alone, 2 runs: 7 s each on 4 vCPUs (AMD EPYC).", "relaxations with a learned potential, and not DFT, 20 runs (106 atoms): 5 to 16 s each on one shared H100.", "relaxations at each charge, in r²SCAN at the searches' cutoff, in our DFT code, 2 runs (106 atoms): 229 to 262 s each on one H100.", "relaxations at each charge, in r²SCAN at the searches' cutoff, in our DFT code, 11 runs (106 atoms): 603 to 5,434 s each on 4 vCPUs (AMD EPYC, Intel Xeon).", "relaxations of the film with the guest taken out, in r²SCAN at the searches' cutoff, in our DFT code, 4 runs (105 atoms): 469 to 1,384 s each on 4 vCPUs (AMD EPYC 9755, Intel Xeon).", "single points in r²SCAN, with the search for lower states, in our DFT code, 4 runs (105 atoms): 61 to 177 s each on 8 vCPUs (AMD EPYC 9755).", "single points in r²SCAN, then r²SCAN+rVV10, then PBEsol, with the search for lower states, in our DFT code, 12 runs (105 to 106 atoms): 85 to 601 s each on 8 vCPUs (AMD EPYC, AMD EPYC 9755, Intel Xeon).", "single points in HSE06, then DD-PBE0, with the search for lower states, in our DFT code, 2 runs (105 atoms): 16 to 19 s each on one H200.", "single points in HSE06, then DD-PBE0, with the search for lower states, in our DFT code, 10 runs (106 atoms): 27 to 47 s each on one H100.", "the free atom in r²SCAN, in our DFT code (1 atoms): 34 s on 8 vCPUs (AMD EPYC).", "the free atom in r²SCAN+rVV10, in our DFT code (1 atoms): 91 s on 8 vCPUs (Intel Xeon).", "the free atom in PBEsol, in our DFT code (1 atoms): 21 s on 8 vCPUs (AMD EPYC).", "the free atom in HSE06, in our DFT code (1 atoms): 59 s on 8 vCPUs (Intel Xeon).", "the free atom in DD-PBE0, in our DFT code (1 atoms): 55 s on 8 vCPUs (Intel Xeon).", "the guest's own crystal, relaxed in r²SCAN, in our DFT code (1 atoms): 12 s on 8 vCPUs (AMD EPYC).", "the guest's own crystal, relaxed in r²SCAN+rVV10, in our DFT code (1 atoms): 25 s on 8 vCPUs (Intel Xeon).", "the guest's own crystal, relaxed in PBEsol, in our DFT code (1 atoms): 13 s on 8 vCPUs (AMD EPYC)."]}